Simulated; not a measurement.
{"step": "Mo(CH2CHCH2)Cp(CO)2* → Mo(CH2CHCH2)Cp(CO)* + CO*", "covered_by": "CH2CHCH2*, 3 in the cell, or 1.7 a nm²", "abbreviations": {"Cp": "cyclopentadienyl, C5H5"}, "face": "Mo(110)", "about": "Part of a network of reactions for the thermal atomic layer deposition of Mo on itself. The slab was cut from the crystal at rev-vdW-DF2's lattice (a = 3.149 Å), and is 6.7 Å thick, with its lowest 50% of atoms held. In rev-vdW-DF2's tests of this slab with Cl, CO and an adatom, a finer k-mesh than the energies' moved an energy of adsorption by up to 0.03 eV (1.5%), a wider cell (where the site was the same) by 0.02 eV (0.8%), and more held layers by 0.02 eV (0.9%), where the percentages are of those energies' mean size. ", "method": "Plane-wave PAW DFT in our DFT code. rev-vdW-DF2 made the structures and vibrations, from starts that learned potentials proposed, and r²SCAN+rVV10, optB88-vdW and RPBE are single points on those structures. optB88-vdW is close kin to rev-vdW-DF2, so their agreement shows little. RPBE has no dispersion, so it binds large fragments too weakly, to the slab and to each other. A star marks what is adsorbed. Energies are electronic, with no zero-point energy unless they say so. PET-MAD ran with D3 dispersion. The slab is Mo100, with its lowest 50 atoms held, in a cell of 1.75 nm² by 25 Å, with a dipole correction. Its k-mesh is 2×2 shifted for structures and 3×3 for energies, which are extrapolated from a Gaussian smearing of 0.2 eV. Each energy had a search for lower electronic states. rev-vdW-DF2's also tested for a magnet, and the other methods have spin only where it found one. In a bond or a structure the slab's atoms are marked (s) and the layer's (l), and z is from the slab's highest atom under the layer alone. Atoms count as bonded within 1.22 times the sum of their covalent radii plus 0.1 Å, and hollows of different stacking aren't told apart. Wavenumbers are with the slab held still, so by the reduced mass the stretch of a bond to one of its atoms is too low, by up to about half where that atom is much the lighter. The layer is held still too, so the stretch of a heavy atom's bond to one of its light atoms can be several times too low. The layer's copies are spectators, and whatever the equation names is added to them. Every structure has that same count, which stay whole on the slab but are arranged anew, and its energy is taken against the layer alone, as its own search arranged it, which needn't be the lowest way. What is added can squeeze the spectators into the rest of a small cell, which can cost more than on a wide face at this coverage. Only a metal atom that is added, bare or in a complex, may bond to spectators, and not if one of its ligands is their like. Any other bond to one counts as another species, and so as another step. Whether such a layer would form, or last at a process's temperature, isn't tested here. Each reactant and product is at its lowest found, in a cell of its own with the whole layer. But Mo(CH2CHCH2)Cp(CO)2* was sought by landing the free molecule, so a lower form may lie behind a barrier. A path may pass through such a form, and the values still count from the given one.", "the_layer_alone_in_rev-vdW-DF2": {"copies_by_their_bonds": {"C to 1 Mo; C to 3 Mo (×2); H to 1 Mo (×2)": 2, "C to 1 Mo; C to 2 Mo; C to 3 Mo; H to 1 Mo (×2)": 1}}, "search": "The learned potential PET-MAD began 18 scans and 40 guesses with the bonds half made, tried tops in 64 further arrangements of the spectators, and refined the lowest. DFT tried 3 of its lowest paths, and a lower one may exist. Moves between sites, of the spectators too, are taken to be faster than the step.", "known_errors": ["Against 15 barriers of small molecules on Ru, Rh, Ir and NiAl, derived from measurements (three are those of functionals that match molecular beams, one of them RPBE), the mean absolute error was 0.41 eV (46% of the mean size) in rev-vdW-DF2, 0.50 (55%) in r²SCAN+rVV10, 0.35 (39%) in optB88-vdW and 0.16 (18%) in RPBE. On average rev-vdW-DF2 put the 7 from the gas 0.56 eV (77%) too low, the 5 splittings on the surface 0.29 eV (31%) too low and the 3 recombinations 0.28 eV (22%) too high. In rev-vdW-DF2, 29 differences between them of over 0.2 eV (0.87 on average) were 58% off, and 86% had the right sign. So rev-vdW-DF2 missed our pass mark (0.2 eV and 25%, with differences under 50% off and 85% right in sign). RPBE met it. Trends between faces are barely tested. No measured case had a halogen, a precursor or a large ligand, or was on Mo or a silicide.", "In all 26 whole reactions that were checked against tabulated enthalpies (of metal halides, carbonyls and RuO₄), all four methods put the way from the gaseous precursor to the film too far uphill, by a mean 1.6 to 1.9 eV a molecule (47% to 57% of the mean size). Their spread doesn't show this error, and how it's shared among the steps is unknown.", "That check is of clean faces. Among spectators only two values were checked, water's binding among O on Ru and CO's barrier to burning among O on Rh (with 0.44 of a layer, against the measured 0.5), and the mean absolute error was 0.18 eV (20% of the mean size) in rev-vdW-DF2, 0.33 (37%) in r²SCAN+rVV10, 0.18 (21%) in optB88-vdW and 0.27 (30%) in RPBE. These are too few for a pass.", "A lower arrangement may exist. A fragment that is no step's reactant has seldom had such a start.", "Of 161 random states and tops on covered faces, a search twice as long from another seed found one lower by over 0.1 eV for 29 (18%), by 1.12 eV at most, and only a higher one for 25. It found one for 1 of the 2 that had none.", "In 14 random cases with no spin in the narrower cells, VASP's r²SCAN+rVV10 gave the saddles' heights over their two ends within 0.008 eV of this program's on average (1.0% of their mean size), and 0.04 eV at worst."], "outcome": "The top is a saddle that was converged on DFT's forces, with a negative curvature along its mode. DFT relaxations from its two sides gave the structures before and after it. Those could stop at 0.05 eV/Å, so either may be a shelf and no true minimum.", "top_above_the_reactants_eV": {"covered": {"rev-vdW-DF2": 0.13, "r²SCAN+rVV10": 0.06, "optB88-vdW": 0.13, "RPBE": 0.19, "range": "0.13 eV, 102% of their mean size (0.07 eV without RPBE)"}, "clean": {"rev-vdW-DF2": 0.38, "r²SCAN+rVV10": 0.42, "optB88-vdW": 0.35, "RPBE": 0.4}}, "top_above_the_free_molecule_eV": {"covered": {"rev-vdW-DF2": -4.64, "r²SCAN+rVV10": -5.24, "optB88-vdW": -4.38, "RPBE": -1.54, "range": "3.70 eV, 94% of their mean size (0.86 eV without RPBE)", "signs": "agree"}, "clean": {"rev-vdW-DF2": -4.79, "r²SCAN+rVV10": -5.32, "optB88-vdW": -4.5, "RPBE": -1.93}}, "rise_of_the_top_from_the_clean_face_eV": {"rev-vdW-DF2": 0.15, "r²SCAN+rVV10": 0.09, "optB88-vdW": 0.13, "RPBE": 0.39, "range": "0.30 eV, 158% of their mean size (0.06 eV without RPBE)", "signs": "agree"}, "entrance": "PET-MAD pressed the molecule through the layer onto the slab and lifted it off in several ways, and DFT relaxed only the highest point of the lowest one or two, with the height of its centre held and springs that keep its bonds from stretching far, which can raise it. A point whose layer then moved by over 0.8 Å is passed over, so the easiest way in may be lower. It lay 4.4 Å from the slab, and at -0.34 eV against the free molecule in rev-vdW-DF2. So no clear barrier over the gas was seen, but the potential may hide one further in.", "rates": {"about": "By transition-state theory, at kT/h over the highest in free energy of the top and the two sides, with no tunnelling, diffusion or count of equivalent paths. Where two fragments meet, a constant is per site, and is to be multiplied by both coverages. The adsorbate's atoms vibrate harmonically on a rigid slab, with imaginary modes and those under 50 cm⁻¹ raised to that, which understates the entropy of what is loosely bound. They leave out the layer's own vibrations and the entropy of its arrangements. The products apart have no energy here, so no rise to them is counted.", "°C": [200, 300, 400], "forward": {"rev-vdW-DF2_zero_point_change_to_the_top_eV": -0.01, "rev-vdW-DF2_prefactor_over_the_top_at_300_°C_per_s": "5.2e+12", "log10_rate_constant_per_s": {"rev-vdW-DF2": [11.4, 11.6, 11.8], "r²SCAN+rVV10": [12.2, 12.3, 12.4], "optB88-vdW": [11.4, 11.7, 11.9], "RPBE": [10.8, 11.2, 11.4], "range": [1.4, 1.1, 1.0], "range_without_RPBE": [0.8, 0.7, 0.6]}}, "from_the_gas": {"about": "Of an ideal gas that is trapped at every collision, and then either leaves or takes this step, on 15 sites a nm². It assumes a free way to where the path begins, which may be a ready hole in the layer, so the real chance may be orders of magnitude lower.", "collisions_per_site_and_s_at_10_Pa": [5000.0, 4600.0, 4200.0], "log10_chance_per_collision_if_the_way_in_is_free": {"rev-vdW-DF2": [0.0, 0.0, 0.0], "r²SCAN+rVV10": [0.0, 0.0, 0.0], "optB88-vdW": [0.0, 0.0, 0.0], "RPBE": [0.0, 0.0, 0.0], "range": [0.0, 0.0, 0.0], "range_without_RPBE": [0.0, 0.0, 0.0]}}}, "in_rev-vdW-DF2": {"apart": {"Mo(CH2CHCH2)Cp(CO)2*": "Mo to 4 Mo; C to 2 Mo (×3); H to 1 Mo; C to 3 Mo (×2); O to 1 Mo (×2)"}, "along_the_path": {"before": {"eV_against_the_top_on_the_structures_mesh": -0.11, "parting_Mo1–C22_Å": 2.24, "bonded": "Mo to 4 Mo; C to 2 Mo (×3); H to 1 Mo; C to 3 Mo (×2); O to 1 Mo (×2)"}, "top": {"eV_against_the_top_on_the_structures_mesh": 0.0, "parting_Mo1–C22_Å": 2.76, "bonded": "Mo to 4 Mo; C to 2 Mo (×3); H to 1 Mo; C to 3 Mo (×2); O to 2 Mo; O to 1 Mo"}, "after": {"eV_against_the_top_on_the_structures_mesh": -0.02, "parting_Mo1–C22_Å": 3.1, "bonded": "Mo to 4 Mo; C to 2 Mo (×3); H to 1 Mo; C to 3 Mo (×2); O to 2 Mo; O to 1 Mo"}}, "at_the_top": {"bonds_to_the_slab_Å": {"Mo1–Mo(s)": [2.68, 2.69, 2.92, 3.23], "C2–Mo(s)": [2.23, 2.48], "C5–Mo(s)": [2.45, 2.55], "C7–Mo(s)": [2.29, 2.32], "H8–Mo(s)": [2.07], "C20–Mo(s)": [2.15, 2.24, 2.31], "O21–Mo(s)": [2.15, 2.44], "C22–Mo(s)": [2.01, 2.19, 2.49], "O23–Mo(s)": [2.27]}, "own_bonds_Å": {"Mo1–C5": 2.5, "C2–C5": 1.51, "Mo1–H6": 2.16, "C5–C7": 1.48, "C7–H8": 1.14, "Mo1–C10": 2.32, "Mo1–C12": 2.34, "C10–C12": 1.43, "Mo1–C14": 2.36, "C12–C14": 1.43, "Mo1–C16": 2.34, "C14–C16": 1.43, "Mo1–C18": 2.34, "C10–C18": 1.43, "C16–C18": 1.42, "Mo1–C20": 2.1, "C20–O21": 1.36, "C22–O23": 1.27}, "bader_charge_e": -2.86, "bader_charges_e": {"Mo1": 0.92, "C2": -0.35, "C5": -0.29, "C7": -0.4, "C10": -0.14, "C12": -0.12, "C14": -0.13, "C16": -0.11, "C18": -0.14, "C20": -0.27, "O21": -1.08, "C22": 0.05, "O23": -1.12}, "work_function_eV": {"the_layer_alone": 4.0, "with_it": 3.63}, "wavenumbers_cm-1": "53i 82 84 97 138 148 158 163 183 217 243 260 273 292 307 327 334 339 343 398 400 415 451 466 479 507 578 580 632 653 764 782 794 802 814 821 862 880 919 959 991 991 999 1033 1036 1042 1056 1068 1106 1128 1194 1242 1335 1341 1352 1356 1372 1404 1412 2496 2596 2773 2982 2997 3125 3137 3146 3147 3156", "to_the_nearest_spectators_Å": ["H15–H(l) 2.20", "H15–H(l) 2.20", "O23–H(l) 2.64"], "structure_Å": "Mo1 0.00 0.00 2.13; C2 -2.07 2.90 1.94; H3 -2.12 4.03 1.98; H4 -2.75 2.51 2.71; C5 -0.65 2.42 2.09; H6 -0.49 1.88 3.06; C7 0.46 3.34 1.76; H8 0.12 4.43 1.81; H9 1.35 3.27 2.39; C10 -1.10 -0.50 4.11; H11 -2.05 -0.04 4.35; C12 -0.93 -1.73 3.40; H13 -1.73 -2.35 3.02; C14 0.47 -1.99 3.31; H15 0.94 -2.84 2.83; C16 1.17 -0.91 3.94; H17 2.25 -0.80 4.01; C18 0.20 -0.01 4.45; H19 0.42 0.91 4.99; C20 1.93 0.37 1.39; O21 3.24 0.37 1.76; C22 -2.68 0.09 1.46; O23 -3.47 -0.58 2.19; Mo(s) -2.08 1.53 0.18; Mo(s) -1.11 -1.11 -0.05; Mo(s) 0.63 1.69 0.14; Mo(s) 1.50 -1.08 -0.14; Mo(s) -2.99 4.10 -0.02; Mo(s) -0.22 4.27 -0.22; Mo(s) 3.32 1.52 -0.04; Mo(s) 4.28 -0.99 0.02; Mo(s) -3.83 -1.08 0.01; H(l) -0.54 -4.19 1.91; H(l) 2.88 -3.46 2.00; H(l) -5.22 1.38 2.00"}}, "doubts": ["Some of these results are doubtful; see the notes after them."], "notes_on_the_results": {"doubts": ["In rev-vdW-DF2 2 of 4 starts of Mo(CH2CHCH2)Cp(CO)2* didn't stay as they were. The lowest of those became MoCp(CO)2* + CH2CHCH2*, 0.06 eV above the given state, which may be short-lived.", "On PET-MAD 19 of 112 starts of Mo(CH2CHCH2)Cp(CO)2* on the clean face broke up, so it may split as it lands. Its state is only the lowest that stayed whole."]}, "run_times": ["a search for a fragment's layers with the learned potential PET-MAD (188 atoms): 5,809 s on 16 vCPUs (Intel Xeon).", "anneals by molecular dynamics, and relaxations with a learned potential, and not DFT (124 atoms): 126 s on one shared H100.", "relaxations with a learned potential, and not DFT (124 atoms): 2 s on one shared H100.", "rev-vdW-DF2 relaxation of a slab in our DFT code, 4 runs (124 atoms): 165 to 230 s each on 16 vCPUs (AMD EPYC, Intel Xeon).", "rev-vdW-DF2 single point on a slab in our DFT code, with a search for lower electronic states, 2 runs (124 atoms): 81 to 668 s each on 16 vCPUs (AMD EPYC).", "a search for a fragment's poses with the learned potential PET-MAD (123 atoms): 1,533 s on 16 vCPUs (AMD EPYC).", "a search for a step's saddles with the learned potential PET-MAD, 2 runs (123 to 147 atoms): 1,492 to 1,574 s each on 16 vCPUs (AMD EPYC).", "a search for a fragment's poses among spectators with the learned potential PET-MAD (147 atoms): 2,210 s on 16 vCPUs (Intel Xeon).", "rev-vdW-DF2 search for a saddle and its ends in our DFT code, with the learned potential PET-MAD choosing the steps (147 atoms): 3,070 s on 16 vCPUs (AMD EPYC).", "r²SCAN+rVV10 single point on a slab in our DFT code, with a search for lower electronic states, 2 runs (124 to 147 atoms): 357 to 657 s each on 16 vCPUs (AMD EPYC, Intel Xeon).", "optB88-vdW single point on a slab in our DFT code, with a search for lower electronic states, 2 runs (124 to 147 atoms): 118 to 122 s each on 16 vCPUs (AMD EPYC).", "RPBE single point on a slab in our DFT code, with a search for lower electronic states, 2 runs (124 to 147 atoms): 119 to 188 s each on 16 vCPUs (Intel Xeon).", "a run of our DFT code that needed more memory (147 atoms): 335 s on 16 vCPUs (AMD EPYC).", "rev-vdW-DF2 single point on a slab in our DFT code, with a search for lower electronic states (147 atoms): 327 s on 32 vCPUs (AMD EPYC).", "rev-vdW-DF2 force constants of an adsorbate by finite differences in our DFT code, 4 runs (147 atoms): 1,086 to 4,909 s each on 16 vCPUs (AMD EPYC, Intel Xeon)."]}